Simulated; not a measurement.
{"formula": "Sr3GeO5", "space_group": "P4/ncc", "property": "point defect", "of": {"defect": "interstitial H"}, "method": {"name": "r²SCAN supercell at one k-point, searched from several starting structures in PBEsol, corrected for its size, and set against HSE06's band edges", "program": "VASP 6.6.1, with our DFT code for the band edges and the permittivity, and pydefect 0.10.1 for the correction", "known_error": "Hydrogen's levels were 0.07 eV from measured ones on average in eight semiconductors, though in wide gaps it came out deep where a shallow state is also seen; formation energies were 0.5 eV off for Schottky and Frenkel pairs, nearly all in halides, and a like calculation of neutral oxygen vacancies was 0.8 eV off."}, "notes": ["Charges from +1 to −1 were calculated, in a supercell of 72 atoms whose images lie 10.0 Å apart. There, at one mean-value k-point, away from Γ, VASP relaxed twelve defect structures with PBEsol, and then, with r²SCAN, the best at each charge that the defect held. A relaxation stops, often at its first step in the second functional, once it is predicted to gain under 4 meV more in the first or 8 meV in the second, and that gain is counted. One that runs out of steps may have up to 50 meV left. The size correction (after Kumagai and Oba) uses a static permittivity of 11.0 to 14.0 by axis.", "Only its likeliest places were calculated, so a lower one may have been missed. Only the nearest neighbours are listed, so longer bonds may be left out. HSE06 often makes so wide a gap too narrow, by a few tenths of an eV or, in the widest, by over 2 eV, so levels may lie further from one edge or both than is given, and one just inside the true gap may be missed. The edges' error also passes into the formation energies of charged states, and of those with a shallow or localised carrier.", "The remaining notes are on the crystal's structure and ground state.", "The gap in r²SCAN is typically 20 to 30% too narrow, by our tests."], "structure": {"origin_choice": 2, "cell": {"a": 7.074, "c": 11.116}, "sites": [["Sr", "4c", 0.25, 0.25, 0.0114], ["Sr", "8f", 0.0558, 0.9442, 0.25], ["Ge", "4b", 0.75, 0.25, 0], ["O", "4c", 0.25, 0.25, 0.2921], ["O", "16g", 0.0755, 0.663, 0.4023]], "relaxed_in": "r²SCAN", "starting_structure": "a calculated one from the Alexandria database"}, "values": {"host_band_gap_eV": 4.62, "stable_charges": [1, -1], "transition_levels": [{"charges": "+1/-1", "above_valence_band_eV": 3.54, "below_conduction_band_eV": 1.09}], "formation_energy_with_fermi_level_at_valence_band_top_eV": {"+1": -2.1, "-1": 4.97}, "formation_energy_with_fermi_level_in_mid_gap_eV": 0.21, "growth_for_these_energies": {"favours_the_defect": "most", "chemical_potentials_from_elements_at_0_K_eV": {"H": -0.71}, "in_equilibrium_with": ["H₂ gas at 1000 K and 1 bar"]}}, "ground_state": {"method": "r²SCAN", "program": "our DFT code", "energy_above_hull_meV_per_atom": 6, "magnetic_order": "none"}, "notes_on_the_results": {"notes": ["Aligned by the mean electrostatic potential, HSE06's valence-band top lies 0.75 eV below r²SCAN's, and its conduction-band bottom 0.21 eV above r²SCAN's, whose gap is 3.67 eV with the supercell's settings. Unless it is said below, a deep level stays put while those edges move, so its depth changes by that edge's shift.", "The level (+1/−1) takes more than one electron at once (negative U), and there the charge 0 lies 0.35 eV higher with its electron self-trapped (and its self-interaction taken out).", "At a charge of +1, it has 1 O at 0.96 Å. At a charge of −1, it has 1 Ge at 1.63 Å and 2 Sr at 2.21 to 2.30 Å.", "The following capture's numbers are only for information, and aren't settled, since one of its two states is never stable. At a charge of 0 the defect can capture a hole from the valence-band top, which frees 3.89 eV. The atoms then move, by 5.1 amu^½ Å in mass-weighted distance, and give 2.15 eV to phonons, so the emission peaks at 1.73 eV. Of that relaxation, 0.33 eV is the correction for the cell's size, mostly for the ions' polarisation beyond it. The motion and its forces are only those within the cell. By the forces that set off that motion, the phonons' mean energy is 49 meV, and so the Huang–Rhys factor is 44. That makes the band 0.77 eV wide at half its height in the cold, and 0.89 eV at 300 K. The two states' parabolas cross 0.35 eV up, which is the classical barrier to capture without light. Any error in HSE06's gap passes into these energies. This capture is at the level (+1/0), 3.89 eV above the valence-band top and 0.74 eV below the conduction-band bottom. That isn't among the levels above, since the state at a charge of 0 misses being stable by 0.35 eV where it comes nearest. In that state the electron traps itself. 30% of its orbital is on one Ge, with 44% in all on two O nearby. The Ge's 4 bonds to O, of 1.78 Å, lengthen by between 0.06 and 0.15 Å. The Ge moves 0.31 Å relative to those neighbours.", "With the Fermi level at the valence-band top, the formation energy is 1.79 eV at a charge of 0. By these runs that charge is never stable.", "H₂ is taken as no richer than at 1000 K and 1 bar, and all else is at 0 K. Steam and hydrogen's other gaseous compounds are counted only as solids at 0 K, so in a crystal that hydrogen reduces easily the true formation energy is higher. With the Fermi level less than 2.10 eV above the valence-band top its energy is below zero, so it would form until it had pushed the Fermi level back."]}, "run_times": {"this_property": ["Our DFT code, r²SCAN single point (36 atoms, 16 k-points): 12 s on 4 vCPUs (Intel Xeon).", "Our DFT code, HSE06 single point with band energies (36 atoms, 18 k-points, bands at 1 k-point): 2.5 min on 16 vCPUs (Intel Xeon).", "Our DFT code, r²SCAN single point with band energies (36 atoms, 32 k-points, bands at 4 k-points): 21 s on 4 vCPUs (Intel Xeon).", "Our DFT code, r²SCAN DFPT Γ-point phonons, permittivity and Born charges with their ground state (36 atoms, 16 k-points, further k-points of its own for the field's response): 1.8 min on 16 vCPUs (AMD EPYC).", "pydefect, finite-size charge corrections, 15 runs: 2 to 5 s each on 4 vCPUs, summing to 38 s.", "Its runs, timed or not, include those on the perfect crystal, and any on an element, but not those behind its hull of competing phases."]}}